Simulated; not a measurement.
{"formula": "Ni5Te", "space_group": "C2/m", "property": "electric field gradients and quadrupole couplings", "method": {"name": "r²SCAN", "program": "our DFT code", "known_error": "In our tests on 74 crystals, none a known magnet or with a U, 83 quadrupole couplings lay typically 10% from the measured ones, but small ones can be far off, and in four salts with nearly degenerate d orbitals Fe's Mössbauer splittings were mostly 1.6 to 3 times too large."}, "notes": ["The gradients are for atoms at rest. Vzz is the tensor's principal value of largest size. A coupling is the size of eQVzz/h, for the isotope's tabulated quadrupole moment Q (Stone, IAEA, INDC(NDS)-0833, 2021). A site's number counts its element's sites in the structure's order.", "Spin–orbit coupling is left out, which can move the gradients at and beside Te. In our tests it moved some heavy elements' by next to nothing, and Bi's in Bi₂Se₃ by over half.", "The gradients are those of the magnetic state, whose order, uneven filling of the orbitals or slight distortion can give a site a gradient or an asymmetry that the structure's symmetry forbids. Where it makes a site's atoms differ, the largest is given. An NQR line leaves out the hyperfine field of that order, which would split it."], "caution": "Some of these results are doubtful; see the notes after them.", "values": {"sites": {"Ni1": {"Vzz_1e21_V_per_m2": 4.36, "asymmetry": 0.67, "Vzz_axis": "along c (towards a neighbouring Te)", "isotope": "61Ni", "quadrupole_coupling_size_MHz": 17.1, "highest_NQR_line_MHz": 9.15}, "Ni2": {"Vzz_1e21_V_per_m2": -2.08, "asymmetry": 0.05, "Vzz_axis": "at 48° to its shortest bond (to Ni)", "isotope": "61Ni", "quadrupole_coupling_size_MHz": 8.16, "highest_NQR_line_MHz": 4.08}, "Ni3": {"Vzz_1e21_V_per_m2": 2.78, "asymmetry": 0.73, "Vzz_axis": "at 63° to its shortest bond (to Ni)", "isotope": "61Ni", "quadrupole_coupling_size_MHz": 10.9, "highest_NQR_line_MHz": 5.91}, "Te": {"Vzz_1e21_V_per_m2": 2.99, "asymmetry": 0.58}}}, "structure": {"cell": {"a": 8.004, "b": 3.659, "c": 5.151, "beta": 108.48}, "sites": [["Ni", "2a", 0, 0, 0], ["Ni", "4i", 0.3287, 0, 0.1538], ["Ni", "4i", 0.3338, 0, 0.6802], ["Te", "2c", 0, 0, 0.5]], "relaxed_in": "r²SCAN", "starting_structure": "a calculated one from the Alexandria database"}, "ground_state": {"method": "r²SCAN", "program": "our DFT code", "energy_above_hull_meV_per_atom": 156, "magnetic_order": "antiferromagnetic", "kind_of_order_is_decided_in_this_method": false}, "notes_on_the_results": {"notes": ["By Löwdin's projections, Ni1's d orbitals hold 8.92 electrons, and dxy + dx²−y² − (dxz + dyz)/2 − dz² is +0.02, with z along the axis of Vzz; Ni2's d orbitals hold 8.93 electrons, and dxy + dx²−y² − (dxz + dyz)/2 − dz² is −0.01, with z along the axis of Vzz; Ni3's d orbitals hold 8.97 electrons, and dxy + dx²−y² − (dxz + dyz)/2 − dz² is +0.04, with z along the axis of Vzz. These counts move charge from anions to cations, so they compare only between sites with like neighbours, and to about 0.03 electron. A positive imbalance makes Vzz more positive, but uneven p orbitals, which aren't counted, often outweigh it.", "The gradient at Ni1, Ni2 and Ni3 is less sure than the known error says. In our repeats of gradients over 0.3 × 10²¹ V/m² that passed our other checks, our DFT code's and VASP's sizes differed by over a quarter at 17 of 48 sites of Ni and 12 of 44 of Ir, against 4% of all others.", "At Te, a coarser mesh of k-points may change the gradient by up to a quarter, or by 0.04 × 10²¹ V/m² where it is small.", "The remaining notes are on the crystal's structure and ground state.", "The magnetic order is undecided, since the lowest states are too close to rank with confidence. DFT often gives a metal weak moments that the real one lacks, so this one's may not be real."]}, "run_times": {"this_property": ["Our DFT code, r²SCAN single point with electric field gradients, 2 runs (12 atoms, spin-polarised): 2.5 min (660 k-points) and 4.4 min (1,440 k-points) on 16 vCPUs (Intel Xeon).", "Our DFT code, r²SCAN single point (12 atoms, 784 k-points, spin-polarised): 4.3 min on 16 vCPUs (Intel Xeon).", "Together these used 3.0 vCPU-hours."]}}